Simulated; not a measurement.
{"formula": "ZnSnSb2", "space_group": "I-42d", "property": "the electronic permittivity and Born charges in a chosen functional, on the same structure", "method": {"name": "the electrons' response, starting from the crystal as relaxed in r²SCAN+rVV10", "program": "our DFT code", "settings": {"functional": "hse06"}, "as_run": ["Our DFT code calculated the response to a field by perturbation theory in HSE06, on the structure from r²SCAN+rVV10."], "in_general": "Perturbation theory in the chosen functional, with no U, gives the electrons' response to a uniform field, with local fields and exchange and correlation. The structure and magnetic order stay the ground state's, so a difference between functionals is the electrons' alone. Against about 20 crystals' measurements, the mean permittivity in PBEsol was typically 10% high, in r²SCAN 4% high and in HSE06 2% off, more at narrow gaps. Our DFT code, or in a repeat VASP, gives the permittivity and the Born charges, and our own scripts impose the crystal's symmetry and the charges' sum rule, and take square roots for the indices."}, "notes": ["Our DFT code calculated the response to a field by perturbation theory in HSE06, on the structure from r²SCAN+rVV10."], "caution": "Some of these results are doubtful; see the notes after them.", "values": {"electronic_permittivity_in_HSE06": null, "refractive_index_in_HSE06": null, "birefringence_in_HSE06": null}, "structure": {"cell": {"a": 6.28, "c": 12.601}, "sites": [["Zn", "4a", 0, 0, 0], ["Sn", "4b", 0, 0, 0.5], ["Sb", "8d", 0.2233, 0.25, 0.125]], "relaxed_in": "r²SCAN+rVV10", "starting_structure": "a calculated one from the Materials Project"}, "notes_on_the_results": {"notes": ["This tool's values are printed only as calculated, and are too unsure to count as results. The response to a field didn't converge with the k-points of our usual mesh, and no finer one was run.", "Electronic permittivity ε∞, with the ions held: 12.81 in the plane of a and b and 12.78 along c, with a mean of 12.80. Well below the gap and above the vibrations, the mean gives a refractive index of 3.578, and the birefringence is 0.005, with the lower index for a field along c.", "Born charges in e, as means over directions: Zn +1.72, Sn +1.63, Sb −1.67 (principal values −2.33, −1.51 and −1.19)."]}, "run_times": {"this_calculation": ["Our DFT code, HSE06 single point (8 atoms, 32 k-points): 27 s on 16 vCPUs (AMD EPYC).", "Our DFT code, HSE06 DFPT permittivity and Born charges with their ground state (8 atoms, 32 k-points): 8.2 min on 16 vCPUs (AMD EPYC).", "Together these used 2.3 vCPU-hours."]}}